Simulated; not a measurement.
{"material": "amorphous Si₇₂Al₁₅Zr₁₃ oxynitride with 54% N", "family": "silicate glasses and oxynitrides", "design": {"base": "Si", "second": "Zr", "second_percent": 13, "third": "Al", "third_percent": 15, "fourth": null, "fourth_percent": 0, "nitrogen": 54}, "nominal_atomic_percent": {"Al": 5.96, "N": 32.54, "O": 27.72, "Si": 28.62, "Zr": 5.17}, "method": "One cell of this glass, which learned potentials quenched from the melt and DFT then relaxed. One cell's values scatter about the glass's. Springs kept the hot anions from pairing. So fast a quench leaves more disorder than a real glass has, and the composition may really crystallise or unmix. VASP then calculated the cells in r²SCAN+rVV10 at one k-point, without spin. A cell counts as relaxed if no force is over 0.15 eV/Å. A learned potential proposes how the ions follow a strain or a field, and directions in which it slides are pinned. That can leave one cell's modulus a fifth too high. The moduli are Voigt's averages, an upper bound. Neighbours are counted within 1.32 times the cation's usual distance to its three nearest anions, and their means are over the cations. The mean bond length averages each kind of bond's median. The formation energy is from the elements' crystals and molecules, whose runs had their own cutoff and k-meshes, with no correction. The electrons' responses are plain r²SCAN's. The spectrum is of independent electrons on a finer mesh, with the empty bands raised by HSE06's shift. Tauc's line is fitted where α is 30,000 to 200,000 per cm, and no gap is given where it ends well below the cells' lowest transitions. The index is at 633 nm, from ε∞ in a finite field, with that spectrum's dispersion.", "check_against_measurements": {"summary": "Against measurements on dense films and bulk glasses of oxides and oxynitrides, this method's mean error, and its root-mean-square error in a change, were: density 1% low and 5% (45 cases); Young's modulus 18% low and 21% (29 cases); index 1% high and 3% (34 cases); dielectric constant κ 3% low and 37% (76 cases); Tauc gap 13% low and 23% (31 cases, and 1 with no value). Over amorphous materials of all sorts, they were 1% high and 2% for 50 bond lengths, and 1% high and 13% for 53 coordination numbers. No formation energy or thermal conductivity was compared.", "properties": {"density": {"bar": "met", "least_change_taken_as_resolved": "12%"}, "Young's modulus": {"bar": "missed, with an error in a change of 21% (23% among films), against a bar of 11% and 64% for predicting no change", "least_change_taken_as_resolved": "26%"}, "refractive index": {"bar": "missed, with an error in a change of 4.1% among films, against a bar of 3.5% and 19% for predicting no change", "least_change_taken_as_resolved": "7%"}, "dielectric constant κ": {"bar": "missed, with an error in a change of 37% (45% among films), against a bar of 15% and 90% for predicting no change", "least_change_taken_as_resolved": "57%"}, "Tauc gap": {"bar": "missed, with an error in a change of 23%, against a bar of 9% and 39% for predicting no change", "least_change_taken_as_resolved": "26%"}, "mean bond length": {"bar": "missed, with an error in a change of 2.7% among films, against a bar of 2% and 22% for predicting no change", "least_change_taken_as_resolved": "4%"}, "mean coordination number": {"bar": "missed, with an error in a change of 13% (15% among films), against a bar of 10% and 69% for predicting no change", "least_change_taken_as_resolved": "17%"}}}, "atoms_in_the_cell": {"Al": 5, "N": 31, "O": 27, "Si": 28, "Zr": 5}, "density_g_per_cm3": 3.22, "youngs_modulus_gpa": 177.521, "mean_coordination": 4.316, "mean_bond_length_angstrom": 1.821, "formation_energy_ev_per_atom": -1.982, "bulk_modulus_gpa": 129.861, "shear_modulus_gpa": 69.771, "failures": [], "structure_from_the_learned_potential": {"cubic_cell_side_angstrom": 10.512, "positions_angstrom": {"Al": [[2.72, 5.63, 1.352], [4.437, 7.971, 6.649], [5.22, 3.232, 1.843], [3.774, 8.232, 3.381], [5.347, 5.243, 8.17]], "N": [[7.761, 9.19, 2.013], [6.357, 5.374, 9.741], [9.603, 9.186, 0.555], [9.223, 6.809, 2.802], [3.038, 7.595, 7.862], [3.085, 6.593, 2.814], [7.845, 5.93, 5.129], [0.416, 2.657, 0.17], [5.728, 6.763, 7.154], [6.716, 5.629, 2.487], [3.655, 7.59, 5.078], [8.355, 1.468, 0.776], [9.016, 4.12, 1.595], [10.13, 0.387, 5.083], [1.363, 8.193, 9.593], [1.579, 1.2, 3.31], [0.767, 0.353, 9.608], [8.211, 6.69, 0.495], [4.981, 9.849, 6.514], [0.662, 9.16, 6.948], [6.404, 4.3, 6.819], [3.426, 10.105, 3.24], [2.707, 4.676, 5.065], [3.392, 1.64, 5.63], [6.175, 1.905, 5.607], [9.612, 4.775, 9.554], [4.467, 2.261, 3.336], [0.988, 4.124, 7.188], [6.307, 10.49, 3.982], [5.123, 8.437, 2.037], [6.858, 2.73, 2.753]], "O": [[8.238, 6.129, 7.915], [4.82, 1.499, 8.029], [2.95, 1.204, 0.651], [9.515, 8.093, 5.183], [4.276, 4.657, 1.363], [6.161, 10.499, 0.509], [3.86, 4.296, 7.695], [0.515, 3.068, 4.802], [2.534, 0.242, 7.668], [7.789, 10.5, 6.44], [7.598, 2.364, 8.272], [9.43, 1.907, 3.112], [0.072, 5.639, 4.974], [6.476, 7.833, 4.157], [8.672, 2.516, 6.032], [0.277, 6.647, 7.665], [3.945, 9.174, 9.947], [1.072, 5.101, 1.254], [1.756, 5.058, 9.269], [8.03, 0.019, 9.433], [5.093, 5.357, 4.502], [3.541, 6.682, 0.041], [5.462, 2.566, 0.242], [2.446, 2.513, 8.974], [1.641, 9.49, 1.39], [10.132, 1.047, 7.561], [1.03, 9.036, 3.954]], "Si": [[0.328, 5.21, 8.389], [9.093, 0.958, 6.257], [0.168, 1.7, 4.069], [3.065, 7.884, 9.533], [1.06, 4.424, 5.475], [6.08, 1.703, 3.814], [6.421, 9.022, 3.02], [6.492, 6.18, 4.07], [8.394, 2.575, 2.083], [1.336, 7.855, 7.863], [0.963, 0.057, 7.883], [1.759, 1.732, 10.239], [8.869, 7.988, 1.528], [0.11, 9.26, 5.291], [3.929, 0.644, 6.942], [6.288, 0.083, 5.726], [1.744, 10.06, 2.916], [3.435, 6.074, 4.389], [0.655, 9.379, 0.049], [7.132, 5.949, 6.7], [10.434, 4.221, 0.57], [8.027, 10.255, 0.608], [2.361, 3.933, 8.241], [7.207, 2.837, 6.699], [3.225, 1.234, 3.962], [8.314, 5.63, 1.906], [9.351, 6.613, 4.532], [8.048, 5.756, 9.522]], "Zr": [[4.264, 10.168, 1.081], [4.431, 3.535, 5.638], [5.525, 6.343, 0.915], [9.362, 1.778, 9.525], [6.189, 1.378, 9.481]]}}, "structure_relaxed_by_dft": {"cubic_cell_side_angstrom": 10.498, "positions_angstrom": {"Al": [[2.718, 5.62, 1.353], [4.439, 7.965, 6.646], [5.191, 3.205, 1.833], [3.783, 8.222, 3.379], [5.331, 5.237, 8.158]], "N": [[7.758, 9.185, 2.021], [6.344, 5.365, 9.727], [9.597, 9.182, 0.569], [9.21, 6.801, 2.801], [3.036, 7.582, 7.848], [3.089, 6.592, 2.805], [7.838, 5.914, 5.12], [0.411, 2.648, 0.186], [5.724, 6.753, 7.141], [6.696, 5.627, 2.484], [3.657, 7.583, 5.075], [8.324, 1.479, 0.762], [8.996, 4.116, 1.592], [10.12, 0.39, 5.073], [1.355, 8.179, 9.577], [1.573, 1.191, 3.301], [0.773, 0.351, 9.599], [8.198, 6.687, 0.494], [4.988, 9.84, 6.526], [0.67, 9.155, 6.938], [6.39, 4.293, 6.804], [3.423, 10.085, 3.236], [2.7, 4.669, 5.056], [3.387, 1.638, 5.622], [6.177, 1.897, 5.6], [9.593, 4.769, 9.55], [4.453, 2.255, 3.331], [0.978, 4.119, 7.173], [6.292, 10.477, 3.978], [5.12, 8.43, 2.031], [6.836, 2.739, 2.744]], "O": [[8.232, 6.11, 7.907], [4.827, 1.533, 7.999], [2.939, 1.214, 0.674], [9.495, 8.084, 5.185], [4.262, 4.637, 1.35], [6.181, 10.447, 0.476], [3.845, 4.296, 7.684], [0.505, 3.068, 4.781], [2.547, 0.243, 7.668], [7.792, 10.492, 6.44], [7.602, 2.375, 8.259], [9.402, 1.887, 3.099], [0.079, 5.642, 4.971], [6.465, 7.822, 4.159], [8.666, 2.529, 6.017], [0.271, 6.638, 7.651], [3.937, 9.167, 9.938], [1.068, 5.099, 1.268], [1.74, 5.048, 9.265], [8.062, 0.021, 9.409], [5.078, 5.34, 4.502], [3.538, 6.671, 0.042], [5.427, 2.512, 0.243], [2.437, 2.506, 8.963], [1.644, 9.464, 1.384], [10.138, 1.061, 7.547], [1.021, 9.018, 3.947]], "Si": [[0.312, 5.199, 8.375], [9.091, 0.97, 6.246], [0.162, 1.698, 4.051], [3.059, 7.874, 9.519], [1.054, 4.416, 5.462], [6.07, 1.707, 3.813], [6.415, 9.012, 3.019], [6.479, 6.167, 4.069], [8.372, 2.573, 2.075], [1.336, 7.839, 7.849], [0.975, 0.062, 7.876], [1.754, 1.734, 10.237], [8.859, 7.981, 1.528], [0.106, 9.25, 5.289], [3.936, 0.649, 6.933], [6.29, 0.079, 5.724], [1.744, 10.037, 2.909], [3.421, 6.072, 4.384], [0.657, 9.365, 0.047], [7.126, 5.94, 6.692], [10.422, 4.217, 0.578], [8.019, 10.245, 0.609], [2.347, 3.927, 8.231], [7.2, 2.837, 6.687], [3.215, 1.225, 3.953], [8.296, 5.624, 1.908], [9.338, 6.606, 4.526], [8.034, 5.744, 9.515]], "Zr": [[4.276, 10.169, 1.078], [4.412, 3.537, 5.638], [5.513, 6.331, 0.913], [9.355, 1.779, 9.51], [6.199, 1.366, 9.451]]}}, "run_times": ["melt and quench on the learned potential PET-MAD-S 1.6 (with VASP's single points, to correct its pressure), 6 runs (96 to 98 atoms): 6,104 to 6,885 s each on 4 vCPUs (AMD EPYC).", "r²SCAN+rVV10 relaxation in VASP, 6 runs (96 to 98 atoms): 365 to 598 s each on 16 vCPUs (AMD EPYC, Intel Xeon).", "r²SCAN response to a field in VASP, 4 runs (98 atoms): 680 to 1,294 s each on 16 vCPUs (AMD EPYC, Intel Xeon).", "r²SCAN+rVV10 force constants in VASP, 4 runs (98 atoms): 328 to 617 s each on 16 vCPUs (AMD EPYC, Intel Xeon).", "r²SCAN+rVV10 elastic constants in VASP, 6 runs (96 to 98 atoms): 559 to 856 s each on 16 vCPUs (AMD EPYC).", "HSE06 levels in VASP, 4 runs (98 atoms): 106 to 182 s each on 16 vCPUs (AMD EPYC).", "r²SCAN optical spectrum in VASP, 4 runs (98 atoms): 674 to 877 s each on 16 vCPUs (AMD EPYC)."]}